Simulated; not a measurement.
{"formula": "FeIn2Te4", "space_group": "I-4", "property": "band gap", "method": {"name": "HSE06, without phonons or spin–orbit coupling, but for the values that name the coupling", "program": "dft", "known_error": "In our tests on 44 magnetic insulators of 3d metals, HSE06 missed the measured gap, mostly an edge of absorption, by 0.7 eV on average, and was usually too wide."}, "notes": ["Whether the gap is direct is judged in the zone of the magnetic cell, which is twice as large as the crystal's primitive cell and folds its bands.", "HSE06 can open a false gap in a magnetic chalcogenide, pnictide or intermetallic compound of V, Cr, Fe, Co or Ni that is really a metal, or make a real gap far too wide: in one of our tests three times the measured one.", "That is with the moments along c, and is only an estimate, since a magnet's band edges may be other states in the two methods.", "The remaining notes are on the crystal's structure and ground state.", "r²SCAN+rVV10 can choose the wrong magnetic order, or give one to a crystal that really has none."], "caution": "The crystal's structure or ground state is in some doubt; see the notes after the results.", "structure": {"cell": {"a": 6.185, "c": 12.226}, "sites": [["Fe", "2a", 0, 0, 0], ["In", "2b", 0, 0, 0.5], ["In", "2c", 0, 0.5, 0.25], ["Te", "8g", 0.2124, 0.2625, 0.8688]], "relaxed_in": "r²SCAN+rVV10", "starting_structure": "a calculated one from the Alexandria database"}, "values": {"band_gap_eV": 1.61, "gap_type": "indirect", "least_direct_gap_eV": 1.95, "band_gap_with_spin_orbit_eV": 1.6}, "ground_state": {"method": "r²SCAN+rVV10", "program": "dft", "energy_above_hull_meV_per_atom": 34, "band_gap_eV": 0.44, "band_gap_with_spin_orbit_eV": 0.43, "magnetic_order": "antiferromagnetic"}, "notes_on_the_results": {"notes": ["The gap with spin–orbit coupling is HSE06's, less the 0.01 eV that the coupling takes from the gap in r²SCAN+rVV10 on this structure.", "The remaining notes are on the crystal's structure and ground state.", "Another structure of this formula, one built by analogy with a form of MnIn₂Te₄, in space group I-42m, lies 6 meV per atom below the crystal.", "In its magnetic order, a distortion strains the crystal by up to 0.6% and shifts atoms by up to 0.02 Å, which is averaged out in the structure that is given."]}, "run_times": {"this_property": ["HSE06 single point with band energies (14 atoms, 18 k-points, bands at 8 k-points, spin-polarised): 85 s on 16 vCPUs (AMD EPYC)."]}}